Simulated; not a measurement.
{"formula": "ZnGa2S4", "space_group": "I-4", "property": "relaxed structure and ground state", "method": {"name": "PBE", "program": "dft", "in_general": "The crystal is relaxed with density functional theory in a plane-wave PAW code, using PBE, a GGA functional, with spin. DFT starts from a learned potential's guess (PET-MAD or PET-OMat) where that lies near the starting structure, and from the starting structure too where the guess goes far. A few collinear magnetic orders are tried wherever a moment survives, and the relaxation keeps the starting symmetry unless such an order lowers it. All this is at 0 K, for perfectly ordered crystals, without zero-point energy, spin–orbit coupling, a Hubbard U or long-range dispersion forces."}, "structure": {"cell": {"a": 5.371, "c": 10.505}, "sites": [["Zn", "2a", 0, 0, 0], ["Ga", "2b", 0, 0, 0.5], ["Ga", "2c", 0, 0.5, 0.25], ["S", "8g", 0.2411, 0.2506, 0.6301]], "relaxed_in": "PBE", "starting_structure": "a calculated one from the Materials Project", "before_relaxation": {"space_group": "I-4", "cell": {"a": 5.309, "c": 10.415}, "sites": [["Zn", "2a", 0, 0, 0], ["Ga", "2b", 0, 0, 0.5], ["Ga", "2c", 0, 0.5, 0.25], ["S", "8g", 0.2409, 0.2506, 0.6301]]}}, "values": {"volume_Å3_per_atom": 21.64, "density_g_per_cm3": 3.65, "formation_energy_eV_per_atom": -0.741, "band_gap_eV": 2.24, "least_direct_gap_eV": 2.24, "magnetic_order": "none"}, "notes_on_the_results": {"notes": ["Relaxed ZnGa₂S₄: space group I-4, 7 atoms in the primitive cell, 21.64 Å³ per atom, 3.65 g/cm³", "Neighbours: Zn has 4 S at 2.37 Å [ZnS₄ tetrahedron]. Ga1 has 4 S at 2.31 Å [GaS₄ tetrahedron]. Ga2 has 4 S at 2.31 Å [GaS₄ tetrahedron, angles 107 to 114°]. S has 2 Ga at 2.31 Å and 1 Zn at 2.37 Å. The shortest Zn–Ga distance is 3.76 Å and Ga–Ga 3.76 Å.", "Formation energy: −0.741 eV per atom, from hcp Zn (space group P6_3/mmc), α-Ga (space group Cmce) and orthorhombic S₈ (space group Fddd).", "Magnetism: no moments survive from a start with parallel spins.", "Band gap (PBE): 2.24 eV, direct, at Γ."]}, "run_times": {"this_calculation": ["PBE single point, 2 runs (7 atoms): 4 s (75 k-points, spin-polarised) and 5 s (245 k-points) on 4 vCPUs (AMD EPYC).", "PBE relaxation (7 atoms, 75 k-points, 6 steps): 5 s on 4 vCPUs (AMD EPYC).", "PBE single point with band energies, 3 runs (7 atoms, 75 k-points): from 4 s (bands at 18 k-points) to 8 s (bands at 80 k-points) on 4 vCPUs (AMD EPYC), summing to 16 s.", "Together these used 2.0 vCPU-minutes."]}}